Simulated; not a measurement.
{"formula": "MgCdS2", "space_group": "Pna2_1", "property": "lattice thermal conductivity", "of": {"temperature_K": 600}, "method": {"name": "the phonons' Boltzmann equation with three-phonon, four-phonon and isotope scattering, and wave-like tunnelling between branches, on forces from r²SCAN", "program": "The DFT code, phono3py 4.13 and FourPhonon 1.3, with our own scripts for the force constants", "known_error": "In our tests near 300 K, some in PBEsol, crystals that were too anharmonic for this method or had imaginary modes came out at 0.3 to 4 times the measured value."}, "notes": ["Mg and Cd are ordered here on sites with like surroundings, over which a real sample may mix them at random. The conductivity is the ordered model's. Scattering by disorder is left out, so the disordered alloy's may be several times lower, above all where it mixes unlike masses.", "An element's sites are numbered in the order in which the structure lists them.", "Wavevectors q are in the reciprocal axes of the conventional cell.", "The remaining notes are on the crystal's structure and ground state.", "The gap in r²SCAN is typically 20 to 30% too narrow, by our tests."], "caution": "Some of these results are doubtful; see the notes after them.", "values": {"conductivity_W_per_m_K": null}, "structure": {"cell": {"a": 7.085, "b": 8.175, "c": 6.623}, "sites": [["Mg", "4a", 0.0823, 0.1255, 0], ["Cd", "4a", 0.0853, 0.6244, 0.0002], ["S", "4a", 0.0766, 0.1184, 0.37], ["S", "4a", 0.0893, 0.6317, 0.3858]], "relaxed_in": "r²SCAN", "starting_structure": "a calculated one from the Alexandria database"}, "ground_state": {"method": "r²SCAN", "program": "dft", "energy_above_hull_meV_per_atom": 11, "magnetic_order": "none"}, "notes_on_the_results": {"notes": ["The conductivity isn't settled, since in displacements as large as thermal motion's at 600 K the cubic forces are 31.8% of the harmonic ones, and we trust force constants of the lattice at rest only up to 30%. Its phonons' widths are on average 3.5% of their frequencies. The fitted force constants give no imaginary phonon.", "The solution itself came to 3.10 W/(m K), as a mean over directions. That and the figures below may be far off, and count as no values. In our tests, crystals that were too anharmonic mostly came out at 0.4 to 0.9 times their measured conductivities, but CuI at 4 times. The force constants were fitted to the forces in 86 randomly displaced supercells, with Born charges found by perturbation theory with r²SCAN.", "By direction, the solution came to 3.00 W/(m K) along a, 3.08 along b and 3.21 along c.", "The heat capacity is 1.68 MJ/(m³ K). In displacements as large as classical thermal motion's, the cubic forces are 32% of the harmonic ones. The strongest bonds set that figure, which says little of a loosely held atom. Over all the modes, most of which carry little heat, the phonons' widths are on average 3.5% of their frequencies. Four-phonon collisions make 22% of the scattering of those that carry the heat.", "Half of the heat is carried by phonons below 32 cm⁻¹, and nine tenths below 81, in a spectrum that reaches 395 and whose widest gap runs from 225 to 248. Half is carried by free paths of over 97 nm, in modes that hold 0.36% of the heat capacity. Half is carried by phonons that are faster than 2.2 km/s, and half by those that live longer than 38 ps. These medians follow whichever modes still carry the heat, so more scattering can raise them.", "By frequency, 69% of the heat is carried below 40 cm⁻¹, and from there, in steps of 20 cm⁻¹, the shares are 16, 4, 2, 1, 1 and 3%, with 4% above 160. By branch, counted from the lowest at each wavevector, the first 6 carry 29, 29, 25, 1, 1 and 1%, and the other 42 together 14%.", "These are the 8 modes with the largest shares of the heat on this mesh of 441 wavevectors, each with its number of equivalent wavevectors, its frequency, speed and lifetime, and their joint share: branch 3 at q = (0, 0, 1/9), ×2, 31 cm⁻¹, 5.2 km/s, 61 ps, 4.6%; branch 3 at q = (0, 1/7, 0), ×2, 29 cm⁻¹, 4.7 km/s, 66 ps, 4.3%; branch 3 at q = (1/7, 0, 0), ×2, 33 cm⁻¹, 4.6 km/s, 56 ps, 4.2%; branch 3 at q = (0, 1/7, 1/9), ×4, 38 cm⁻¹, 4.5 km/s, 34 ps, 3.4%; branch 2 at q = (1/7, 0, 1/9), ×4, 21 cm⁻¹, 2.8 km/s, 69 ps, 3.0%; branch 2 at q = (1/7, 1/7, 1/9), ×8, 24 cm⁻¹, 2.4 km/s, 55 ps, 2.9%; branch 3 at q = (1/7, 0, 1/9), ×4, 41 cm⁻¹, 4.3 km/s, 28 ps, 2.8%; branch 1 at q = (1/7, 1/7, 1/9), ×8, 23 cm⁻¹, 2.2 km/s, 60 ps, 2.7%. The modes nearest Γ also stand for the longer waves that the mesh misses, so their shares, and those of the lowest frequencies, depend on the mesh. The four-phonon rates are sampled at random, so the lifetime and share of a mode that is scattered mostly that way can be far off.", "It would be 28% higher without four-phonon scattering, 1% higher with one isotope of each element, and the same by relaxation times, which treat every collision as resisting the flow. Tunnelling between modes gives 6% of it, or 0.18 W/(m K), which is left out of the shares of the heat above. Our own correction for the longest sound waves, which phono3py's mesh samples poorly, gives 18% of the conductivity. In grains of 100 nm, whose walls scatter every phonon, it is 1.70 W/(m K), or 55% as much. That includes 0.18 W/(m K) of tunnelling, which was calculated again with the walls' scattering added to the modes' widths. Of the heat in those grains, tunnelling aside, half is carried below 40 cm⁻¹ and nine tenths below 148, and the lowest three branches carry 68%. With tunnelling, the conductivity within such a grain is 1.66 W/(m K) along a, 1.68 along b and 1.77 along c. Tunnelling isn't calculated again for the mean values without four-phonon scattering and with one isotope of each element, but is held at 0.18 W/(m K).", "By the fitted force constants, the lowest optical mode at Γ is 51 cm⁻¹, moving the atoms mostly along a, with 80% of its kinetic energy on Cd and 17% on S (14% on S1); and the lowest mode of the waves that double the cell, at q = (1/2, 0, 0), is 40 cm⁻¹, moving the atoms mostly along b, with 70% of its kinetic energy on Cd and 24% on S (13% on S2 and 10% on S1). A mode can be low because its atoms are heavy, so these shares needn't show which atom is held most loosely.", "A separate calculation of its harmonic spectrum, by frozen waves, found no imaginary mode at its own wavevectors."]}, "run_times": {"this_property": ["Drawing of randomly displaced supercells: 2 s on 4 vCPUs (Intel Xeon).", "r²SCAN single point, 90 runs: from 9 s (48 atoms, 6 k-points) to 40 s (80 atoms, 12 k-points) on 16 vCPUs (AMD EPYC), summing to 27 min.", "r²SCAN DFPT permittivity and Born charges with their ground state (16 atoms, 48 k-points, further k-points of its own for the field's response): 39 s on 16 vCPUs (AMD EPYC).", "phono3py and FourPhonon, phonon Boltzmann transport with three-phonon scattering and randomly sampled four-phonon processes, after a fit of force constants to given forces (16 atoms, 441 three-phonon q-points): 4.7 min on 16 vCPUs (AMD EPYC).", "Together these used 8.5 vCPU-hours."]}}